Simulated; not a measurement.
{"formula": "Y2GaSn", "space_group": "Amm2", "property": "relaxed structure and formation energy", "method": {"name": "r²SCAN", "program": "dft", "known_error": "On alloys and other crystals with few anions or none in our tests, it missed measured formation enthalpies by 0.05 eV per atom and volumes by 1.5% on average. Its competing phases and elements may have used any of our builds. Put on one zero, their energies agreed within 0.13 meV per atom in nine of ten, but about one magnetic run in fifty ended in another state."}, "notes": ["A learned potential took the relaxation's first steps, and DFT finished it. No distortion of lower symmetry was looked for, except any that an order of spins or orbitals brings, so the crystal may be unstable against one.", "The values with spin–orbit coupling rest on a further run, with no atom moved. All the others leave it out.", "The hull is built from a list of measured and predicted phases of these elements, in the same method. Most of those were relaxed by a learned potential and then loosely by DFT, which in a few left the potential's cell as it was.", "In our tests the cohesive energies of 22 transition metals missed by 0.4 eV per atom on average, and a compound carries its elements' errors in proportion.", "The states at the Fermi level are averaged over about 0.1 eV.", "A label such as Y1 counts that element's sites, in the structure's order.", "The formation energy is relative to hcp Y (ferromagnetic in r²SCAN, unlike the real metal; the moments lower that metal by about 40 meV per Y atom), α-Ga and grey Sn.", "r²SCAN puts grey tin, the reference for Sn, about 0.1 eV per atom too far below white tin, the metal (against the real difference in Mehl et al., arXiv:2010.07168). So a metal's formation energy can be about 0.1 eV too high for each Sn atom, as our fit to measured intermetallics also finds, with a wide scatter. That changes its energy above the hull only where elemental Sn is a competing phase."], "caution": "Some of these results are doubtful; see the notes after them.", "values": {"formation_energy_eV_per_atom": -0.826, "energy_above_hull_meV_per_atom": 12, "cohesive_energy_eV_per_atom": 4.41, "band_gap_eV": 0.0, "states_at_fermi_level_per_eV_per_atom": 0.64, "unenhanced_sommerfeld_coefficient_mJ_per_K2_per_mol_of_atoms": 1.52, "density_g_per_cm3": 5.91, "volume_Å3_per_atom": 25.72, "magnetic_order": "none", "formation_energy_with_spin_orbit_eV_per_atom": -0.827, "band_gap_with_spin_orbit_eV": 0.0, "states_at_fermi_level_with_spin_orbit_per_eV_per_atom": 0.64, "dimensions_of_bonding": 3, "is_polar": true, "nearest_neighbours_Å": {"Ga–Sn": 2.78, "Y–Ga": 3.01}, "neighbours": {"Y1": "3 Ga (1 at 3.01 and 2 at 3.39 Å), 4 Sn at 3.13 Å and 6 Y (2 at 3.72 and 4 at 3.92 Å)", "Y2": "4 Ga at 3.09 Å, 3 Sn (1 at 3.17 and 2 at 3.27 Å) and 6 Y (2 at 3.72 and 4 at 3.92 Å)", "Ga": "2 Sn at 2.78 Å and 7 Y (1 at 3.01, 4 at 3.09 and 2 at 3.39 Å)", "Sn": "2 Ga at 2.78 Å (97° apart) and 7 Y (4 at 3.13, 1 at 3.17 and 2 at 3.27 Å)"}, "lowest_mixture_of_other_formulas": [{"formula": "Y4Sn3", "space_group": "I-43d", "share_of_atoms": 0.583, "formation_energy_eV_per_atom": -0.887, "structure_is_by_analogy": true}, {"formula": "YGa2", "space_group": "P6/mmm", "share_of_atoms": 0.25, "formation_energy_eV_per_atom": -0.773, "structure_is_from": "the Materials Project"}, {"formula": "YGa", "space_group": "Cmcm", "share_of_atoms": 0.167, "formation_energy_eV_per_atom": -0.764, "structure_is_from": "the Materials Project"}], "energy_above_that_mixture_meV_per_atom": 12}, "structure": {"cell": {"a": 4.145, "b": 4.467, "c": 11.115}, "sites": [["Y", "2a", 0, 0, 0], ["Y", "2b", 0.5, 0, 0.2783], ["Ga", "2a", 0, 0, 0.7294], ["Sn", "2b", 0.5, 0, 0.5631]], "relaxed_in": "r²SCAN", "before_relaxation": {"source": "a calculated one from the Open Quantum Materials Database", "space_group": "Amm2", "cell": {"a": 4.157, "b": 4.469, "c": 11.153}, "sites": [["Y", "2a", 0, 0, 0], ["Y", "2b", 0.5, 0, 0.2781], ["Ga", "2a", 0, 0, 0.73], ["Sn", "2b", 0.5, 0, 0.5623]]}}, "notes_on_the_results": {"notes": ["Another structure of this formula, one from OQMD in space group P2_1/m, lies 5 meV per atom below the crystal, which counts as a tie, and has nearly the same volume.", "No lower state came from starting with parallel or opposed spins."]}, "run_times": {"relaxation_and_ground_state": ["The learned potential PET-MAD, first guess at the structure, which DFT may not use (4 atoms): 9 s on 4 vCPUs (AMD EPYC).", "r²SCAN single point, 9 runs: from 8 s (4 atoms, 384 k-points, light settings) to 31 s (8 atoms, 168 k-points, spin-polarised, light settings) on 4 vCPUs (AMD EPYC), summing to 2.7 min.", "r²SCAN single point, 2 runs (8 atoms, 192 k-points, spin-polarised, light settings): 12 to 15 s each on 16 vCPUs (AMD EPYC).", "r²SCAN relaxation (4 atoms, 420 k-points, 5 steps): 25 s on 4 vCPUs (AMD EPYC).", "r²SCAN relaxation (4 atoms, 2,048 k-points, 5 steps): 21 s on 16 vCPUs (AMD EPYC).", "r²SCAN single point with band energies (4 atoms, 448 k-points, bands at 351 k-points): 23 s on 4 vCPUs (AMD EPYC).", "r²SCAN single point with density of states (4 atoms, 1,792 k-points): 13 s on 16 vCPUs (AMD EPYC).", "r²SCAN+SOC single point with density of states (4 atoms, 1,792 k-points): 32 s on 16 vCPUs (AMD EPYC).", "Together these used 39 vCPU-minutes."]}}